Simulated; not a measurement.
{"formula": "La6SbTe5", "space_group": "C2/m", "property": "Mössbauer parameters", "of": {"nucleus": "121Sb"}, "method": {"name": "r²SCAN+rVV10", "program": "dft", "known_error": "In our tests its isomer shifts missed 16 measured ones by 0.5 mm/s on average, and its quadrupole couplings missed 83 measured ones of various elements, three of them Sb's, by 10% in the median."}, "notes": ["The parameters are for atoms at rest. Velocities are for the γ ray of 37.13 keV. The coupling is eQVzz, for the ground level's tabulated quadrupole moment Q of −543 mb (Stone, IAEA, INDC(NDS)-0833, 2021).", "The isomer shift is against InSb, from the density at the nucleus by a straight line that is fitted to the measured shifts of 16 sites. In our tests that line put InSb itself at +0.47 mm/s, and not at zero. How well it ranks similar crystals hasn't been tested.", "Spin–orbit coupling is left out, which can move the gradients at and beside Sb and Te. In our tests it moved some heavy elements' by next to nothing, and Bi's in Bi₂Se₃ by over half."], "caution": "Some of these results are doubtful; see the notes after them.", "values": {"sites": {"Sb": {"isomer_shift_mm_per_s": 1.25, "quadrupole_coupling_mm_per_s": -0.18}}}, "structure": {"cell": {"a": 7.932, "b": 13.741, "c": 7.924, "beta": 109.5}, "sites": [["La", "4i", 0.2464, 0, 0.7524], ["La", "8j", 0.2466, 0.1643, 0.2464], ["Sb", "2a", 0, 0, 0], ["Te", "2d", 0, 0.5, 0.5], ["Te", "4g", 0, 0.3334, 0], ["Te", "4h", 0, 0.1682, 0.5]], "relaxed_in": "r²SCAN+rVV10", "starting_structure": "a calculated one from the Alexandria database"}, "ground_state": {"method": "r²SCAN+rVV10", "program": "dft", "energy_above_hull_meV_per_atom": 0, "magnetic_order": "none"}, "notes_on_the_results": {"notes": ["At Sb, a coarser mesh of k-points changes the quadrupole coupling by 0.06 mm/s.", "So its gradient, in 10²¹ V/m², isn't given as a value: Vzz = +0.40 towards a neighbouring La and η = 0.02.", "By Löwdin's projections, Sb's valence shell holds 1.51 s and 3.86 p electrons, of which the p orbital along the axis of Vzz holds 1.29 electrons, and the two across it 1.29 each on average. These counts move charge from anions to cations, so they compare only between sites with like neighbours, and to about 0.03 electron. In our tests an imbalance of under 0.2 electron followed the gradient poorly. In a few test crystals an s electron was worth about −19 mm/s of shift, and a p electron +1."]}, "run_times": {"this_property": ["r²SCAN+rVV10 single point with electric field gradients, 2 runs (12 atoms): 20 s (8×8×8 k-mesh) and 24 s (240 k-points) on 16 vCPUs (AMD EPYC).", "r²SCAN+rVV10 single point (12 atoms, 240 k-points): 37 s on 16 vCPUs (AMD EPYC).", "Together these used 22 vCPU-minutes."]}}